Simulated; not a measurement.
{"formula": "Cs3Cu2MnBr8", "space_group": "P-3m1", "property": "Bader charges", "method": {"name": "r²SCAN+U+rVV10 (U = 1.7 eV on Mn), with Bader's analysis of the density", "program": "our DFT code", "known_error": "In our tests on over 100 crystals, our DFT code's and VASP's mean charges of an element differed by 0.01 e in the median, and by about 0.3 e at most, in perchlorates, where our DFT code's match a calculation with all the electrons."}, "notes": ["A Bader charge is not an oxidation state: in a salt it's usually smaller, and in an alloy it also counts how the atoms share the space.", "Our own script averages the atoms' charges, and gives any maximum of the density on a bond between two like atoms of a non-metal or metalloid to those atoms.", "Electrons between the atoms, as in an electride, count as an atom's unless the density has a maximum there.", "The remaining notes are on the crystal's structure and ground state.", "r²SCAN binds monovalent Cu in halides too weakly against divalent Cu and the metal, by 0.3 to 0.5 eV for each Cu atom in our tests against measurement. So it makes the real CuCl, CuBr and CuI unstable, and halides with less Cu too stable.", "r²SCAN+U+rVV10 can choose the wrong magnetic order, or give one to a crystal that really has none."], "caution": "The crystal's structure or ground state is in some doubt; see the notes after the results.", "values": {"mean_charges_e": {"Cs": 0.86, "Cu": 0.68, "Mn": 1.35, "Br": -0.66}, "mean_basin_volumes_Å3": {"Cs": 38.8, "Cu": 15.1, "Mn": 12.0, "Br": 38.7}}, "structure": {"cell": {"a": 7.435, "c": 9.774}, "sites": [["Cs", "1a", 0, 0, 0], ["Cs", "2d", "1/3", "2/3", 0.3643], ["Cu", "2d", "1/3", "2/3", 0.7797], ["Mn", "1b", 0, 0, 0.5], ["Br", "2d", "1/3", "2/3", 1.0145], ["Br", "6i", 0.1628, 0.8372, 0.6677]], "relaxed_in": "r²SCAN+U+rVV10 (U = 1.7 eV on Mn)", "starting_structure": "a calculated one from the Alexandria database"}, "ground_state": {"method": "r²SCAN+U+rVV10", "program": "our DFT code", "energy_above_hull_meV_per_atom": 49, "magnetic_order": "ferrimagnetic", "kind_of_order_is_decided_in_this_method": false}, "notes_on_the_results": {"notes": ["The remaining notes are on the crystal's structure and ground state.", "The magnetic order is undecided, since the lowest states are too close to rank with confidence.", "The Mn ions lie on a symmetry axis and, by a rough count from the net moment, may have their d level partly filled. Uniform strains that split it led to no clearly lower state, but no run started from a Jahn–Teller distortion that alternates from ion to ion. So r²SCAN+U+rVV10 could have missed a gap that needs such a distortion, or an order of the orbitals or charges.", "The ground state's Fermi level lies about 0.1 eV below a gap of about 2.5 eV, with 1 hole between them for every 14 atoms.", "The crystal comes out as a metal with its U, which suits insulators: a U favours moments, and an order of charges or orbitals that would open a gap can be missed."]}, "run_times": {"this_property": ["Our DFT code, r²SCAN+U+rVV10 single point with Bader charges (14 atoms, 288 k-points, spin-polarised): 83 s on 16 vCPUs (Intel Xeon)."]}}